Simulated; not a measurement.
{"formula": "BiAuCl6", "space_group": "P-1", "property": "surface energy and band edges", "of": {"face": "(1 0 1)", "termination": "Cl (out of 4 Cl), with Cl at 1.69 Å, Cl at 2.04 Å, 3 Cl (out of 4 Cl) at 2.28 Å and Cl at 2.39 Å beneath it as cut"}, "method": {"name": "r²SCAN+rVV10 on a slab, with HSE06 for the band edges that are marked so", "program": "dft", "known_error": "In our tests on ten faces, ionisation energies were on average 0.4 eV off in HSE06 and 0.8 in r²SCAN, and up to 1.1 and 1.7 too low (MgO), and seven faces' affinities 0.3 and 0.4 eV off on average, and up to 0.9 and 1.2; the surface energy is untested."}, "notes": ["The band edges are the crystal's own, and leave out the face's states in the gap.", "The cut isn't flat, but goes round some atoms.", "The cut breaks 2.5 Bi–Cl (2.74 to 2.85 Å) bonds per nm², for the two new faces together.", "The slab is bare and stoichiometric. A learned potential (PET-OMat) chose its cut and starting positions, from which r²SCAN+rVV10 relaxed it, with its middle held. A reconstruction may have been missed.", "The remaining notes are on the crystal's structure and ground state.", "In our tests on compounds of Rh, Ir, Pd, Pt or Au with oxygen or a halogen, the gap in r²SCAN+rVV10 was typically 30 to 50% narrower than HSE06's, which may itself be too wide."], "structure": {"cell": {"a": 6.869, "b": 10.105, "c": 13.688, "alpha": 105.51, "beta": 94.56, "gamma": 109.81}, "sites": [["Bi", "2i", 0.0259, 0.6866, 0.1297], ["Bi", "2i", 0.4069, 0.0737, 0.3791], ["Au", "1a", 0, 0, 0], ["Au", "1h", 0.5, 0.5, 0.5], ["Au", "2i", 0.2987, 0.6358, 0.7672], ["Cl", "2i", 0.0114, 0.942, 0.2754], ["Cl", "2i", 0.0472, 0.4661, 0.2176], ["Cl", "2i", 0.2249, 0.2857, 0.4896], ["Cl", "2i", 0.2427, 0.9522, 0.5146], ["Cl", "2i", 0.246, 0.9024, 0.0342], ["Cl", "2i", 0.2575, 0.1995, 0.9767], ["Cl", "2i", 0.2503, 0.8445, 0.7537], ["Cl", "2i", 0.2688, 0.5657, 0.0206], ["Cl", "2i", 0.2714, 0.6209, 0.4983], ["Cl", "2i", 0.342, 0.4218, 0.7739], ["Cl", "2i", 0.3564, 0.2619, 0.2473], ["Cl", "2i", 0.4086, 0.8145, 0.261]], "relaxed_in": "r²SCAN+rVV10", "starting_structure": "a measured one from the Crystallography Open Database", "slab": {"atoms": 128, "thickness_A": 21.3, "surface_cell": {"a": 10.11, "b": 15.8, "gamma": 94.8}}}, "values": {"surface_energy_J_per_m2": 0.24, "ionisation_energy_eV": 8.33, "electron_affinity_eV": 6.47, "ionisation_energy_hse06_eV": 8.89, "electron_affinity_hse06_eV": 6.15, "gap_at_face_eV": 1.0, "filled_surface_states_above_valence_top_eV": 0.76, "empty_surface_states_below_conduction_bottom_eV": 0.11, "tensile_surface_stress_averaged_over_directions_N_per_m": 0.1, "outer_atoms_move_out_from_slab_middle_A": {"Cl": 0.21}}, "ground_state": {"method": "r²SCAN+rVV10", "program": "dft", "energy_above_hull_meV_per_atom": 0, "magnetic_order": "none"}, "notes_on_the_results": {"notes": ["The values leave out spin–orbit coupling, which takes the crystal's gap from 1.87 to 1.83 eV, and can move both band edges.", "Another cut of this face gives 0.19 J/m²."]}, "run_times": {"this_property": ["The learned potential PET-OMat, first guess at the structure, which DFT may not use (32 atoms): 12 s on 4 vCPUs (Intel Xeon).", "The learned potential PET-OMat, screening and relaxations of candidate slabs, 5 runs: from 3.0 min (at most 128 atoms, 1 face) to 8.8 min (at most 128 atoms, 13 faces) on 16 vCPUs, summing to 24 min.", "r²SCAN+rVV10 relaxation in a fixed cell, 7 runs (cell with vacuum): from 2.0 min (64 atoms, 4 k-points, 9 steps) to 9.5 min (192 atoms, 4 k-points, 11 steps) on 16 vCPUs, summing to 32 min.", "r²SCAN+rVV10 single point, 26 runs: from 10 s (32 atoms, 12 k-points) to 8.8 min (96 atoms, 24 k-points, cell with vacuum) on 16 vCPUs, summing to 61 min.", "r²SCAN+rVV10 single point with band energies, 5 runs: from 14 s (32 atoms, 18 k-points, bands at 1 k-point) to 10 min (192 atoms, 4 k-points, bands at 10 k-points, cell with vacuum) on 16 vCPUs (Intel Xeon), summing to 19 min.", "HSE06 single point with band energies (32 atoms, 8 k-points, bands at 3 k-points): 43 s on 32 vCPUs (Intel Xeon).", "HSE06 single point, 3 runs (cell with vacuum): from 5.2 min (96 atoms, 2 k-points) to 23 min (96 atoms, 4 k-points) on 16 vCPUs (Intel Xeon), summing to 41 min.", "Together these used 48 vCPU-hours.", "These runs were for 8 cuts of its faces together."]}}